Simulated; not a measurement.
{"formula": "Fe2MoAl", "space_group": "Fm-3m", "property": "surface energy and work function", "of": {"face": "(1 1 1)", "terminations": ["Al, with Fe at 0.85 Å beneath it as cut", "Fe, with Mo at 0.86 Å beneath it as cut"]}, "method": {"name": "r²SCAN on a slab", "program": "dft", "known_error": "In our r²SCAN tests on four faces of Fe and Ni, work functions were 0.25 to 1.0 eV too low, and Fe's mean surface energy matched measurement; other magnets' are untested."}, "notes": ["The slab was started in the crystal's magnetic order, and no other was tried at the face.", "The surface stress is rough: in our test on one face of a metal, it went from 0.8 to 1.9 N/m with the mesh and the thickness.", "The moments are sizes, for each element's outermost atoms, however deep those lie. Each is within a sphere whose radius is about 0.4 of its atom's shortest bond, so a change in that bond at the face changes the value by that alone.", "The slab's two sides differ, so its energy and stress are their means, and any pair of numbers is in the order of the terminations.", "The slab is bare and stoichiometric. A learned potential (PET-OMat) chose its cut and starting positions, from which r²SCAN relaxed it, with its middle held. A reconstruction may have been missed, and no other thickness was tried.", "The remaining notes are on the crystal's structure and ground state.", "r²SCAN puts the magnetic metals Cr, Fe and Co too low in energy beside many of their compounds, so one that has been made can seem unstable, most of all where that element is among its competing phases.", "r²SCAN can give a metal moments that are too large, or that the real one lacks, and can choose the wrong order."], "caution": "The crystal's structure or ground state is in some doubt; see the notes after the results.", "structure": {"cell": {"a": 5.921}, "sites": [["Fe", "8c", 0.25, 0.25, 0.25], ["Mo", "4a", 0, 0, 0], ["Al", "4b", 0.5, 0.5, 0.5]], "relaxed_in": "r²SCAN", "starting_structure": "a calculated one from the Materials Project", "slab": {"atoms": 24, "thickness_A": 10.3, "surface_cell": {"a": 4.21, "b": 7.22, "gamma": 90.0}}}, "values": {"mean_surface_energy_J_per_m2": 2.65, "work_function_eV": [4.13, 4.2], "mean_tensile_surface_stress_averaged_over_directions_N_per_m": 1.2, "outer_atoms_move_out_from_slab_middle_A": [{"Al": -0.15}, {"Fe": 0.01}], "moment_within_spheres_of_topmost_atoms_μB": [{"Fe": 2.45}, {"Fe": 3.1}], "their_moment_within_spheres_in_the_crystal_μB": [{"Fe": 2.23}, {"Fe": 2.23}]}, "ground_state": {"method": "r²SCAN", "program": "dft", "energy_above_hull_meV_per_atom": 99, "magnetic_order": "antiferromagnetic"}, "notes_on_the_results": {"notes": ["The cut breaks 26.4 Fe–Al (2.56 Å), 19.8 Fe–Fe (2.93 to 2.97 Å), 19.8 Mo–Al (2.93 to 2.97 Å) and 13.2 Fe–Mo (2.56 Å) bonds per nm², for the two new faces together.", "Another cut of this face gives 2.63 J/m².", "Another cut of this face gives 2.7 J/m², as the mean of its two sides.", "The remaining notes are on the crystal's structure and ground state.", "In its magnetic order, a distortion strains the crystal by up to 1.0%, which is averaged out in the structure that is given."]}, "run_times": {"this_property": ["The learned potential PET-OMat, first guess at the structure, which DFT may not use (8 atoms): 8 s on 4 vCPUs (Intel Xeon).", "The learned potential PET-OMat, screening and relaxations of candidate slabs, 3 runs (at most 96 atoms): from 34 s (1 face) to 1.8 min (7 faces) on 16 vCPUs (AMD EPYC), summing to 3.0 min.", "r²SCAN relaxation in a fixed cell (24 atoms, 63 k-points, spin-polarised, cell with vacuum, 5 steps): 4 s on one H100 GPU.", "r²SCAN relaxation in a fixed cell, 5 runs (spin-polarised, cell with vacuum): from 23 s (16 atoms, 81 k-points, 5 steps) to 2.1 min (48 atoms, 27 k-points, 6 steps) on 16 vCPUs (AMD EPYC), summing to 5.8 min.", "r²SCAN single point, 4 runs (spin-polarised): from 48 s (8 atoms, 2,080 k-points) to 3.8 min (24 atoms, 104 k-points, cell with vacuum) on 4 vCPUs, summing to 9.5 min.", "r²SCAN single point, 7 runs (spin-polarised): from 14 s (8 atoms, 2,028 k-points) to 2.2 min (48 atoms, 52 k-points, cell with vacuum) on 16 vCPUs (AMD EPYC), summing to 7.3 min.", "Together these used 4.9 vCPU-hours and 4 s of an H100.", "These runs were for 6 cuts of its faces together."]}}